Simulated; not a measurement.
{"property": "core-level binding energies and their shifts (XPS)", "surface": "Ir(111), with a quarter layer of O in fcc hollows (2×2)", "species": "SiH(NMe2)3 (tris(dimethylamino)silane), adsorbed whole. 1 of its H is bonded to 1 Ir of the surface.", "structure_from": "r²SCAN+rVV10 in our DFT code relaxed it, after a search with a learned potential. It's the lowest structure found in which the adsorbate stays whole, but the search also met a lower product of a reaction. In that functional it lies at -2.11 eV from the clean slab and the free adsorbate.", "series": ["Core levels after adsorption of the dimethylaminosilanes on Ir(111), with a quarter layer of O in fcc hollows (2×2), changing the number of amino groups", "Core levels after adsorption of SiH(NMe2)3 on metals with adsorbed O, changing the metal, with its usual cover of O"], "slab": "The slab was cut from the bulk crystal, with 4 atomic layers. The lowest 2 are held at the bulk's places. Here its cell has 64 Ir, 4 O, Si, 19 H, 6 C and 3 N in all, on 1.02 nm², which makes 0.98 of the added species per nm².", "definition": "A binding energy is the energy that takes one electron out of that atom's core shell, with the other electrons relaxed and the nuclei held, as in the main line of an X-ray photoelectron spectrum (XPS). It counts from the Fermi level. For a shift from a gas, the clean face's work function is added. A shift is this line less the other, so that a positive one is a higher binding energy. Its initial-state part is the change in the depth of the shell's Kohn–Sham level without a hole, and its final-state part is the rest, which is negative where the hole is better screened. Satellites, multiplets and vibrations are left out.", "method": "Plane-wave PAW DFT in VASP 6.6.1, in r²SCAN, RPBE and PBEsol, all on that one structure, with a cutoff of 450 eV, real-space projectors, Gaussian smearing of 0.15 eV, a shifted 3×3 mesh, and the Coulomb kernel cut off across the vacuum. The PAW files are Ir, O, Si_GW, H, C and N_GW. Each energy is the difference of two self-consistent total energies, with and without the hole (ΔSCF). The hole is spherical and has no spin, and the rest of the core is frozen. The runs have no spin. The electron goes to the Fermi level. Our own classical correction, for a charge and its mirror image with the calculated dipole, takes out the repulsion of the hole's periodic images. Charges are Bader's, from critic2, and count the hole's own. They're only a rough guide to a shift, since a hole makes its atom's basin swell, and the border between two atoms of one element moves easily. So a species' gain of Bader electrons overstates what the hole draws from the slab, most of all where its atom is bonded to the surface. A bond here is a distance within about 0.4 Å of the sum of two covalent radii.", "scale": "The calculation gives only differences, so each functional is made to match one measured line of each element, which no shift depends on: Si 2p3/2 at 107.1 eV in SiH4 gas (our estimate from the 107.3 eV that Ozaki et al., 2016 give for Si 2p, which we take for the doublet's centre); N 1s at 405.52 eV in NH3 gas (as given by Jana and Herbert, 2023); C 1s at 290.84 eV in CH4 gas (as given by Wang and Chong, 2025); Ir 4f7/2 at 60.8 eV from the Fermi level in iridium (as given by the X-Ray Data Booklet).", "known_errors": "Our lab check was on faces of metals, clean and with atoms or small molecules. r²SCAN missed 19 measured shifts of the substrate's own top atoms by 0.07 eV on average, or 20% of their mean size (RPBE by 0.06 eV and PBEsol by 0.06 eV), and by 0.1 at most, and had the right sign in 15 of the 15 of 0.2 eV or more. It missed 34 binding energies by 0.20 eV on average, or 0.05% (RPBE by 0.26 eV and PBEsol by 0.27 eV), and by 0.7 at most. In a change of those from one species or surface to another it missed by 0.29 eV, or 23% of the changes' mean size. That met our own marks. It had no case like this one, with such a species on this sort of substrate, so these values' errors may be larger. On the molecules by which we chose the PAW files, r²SCAN's shifts differed on average from those of all-electron PySCF, whose whole core relaxes, by 0.18 eV for Si (7%; 6 molecules; 0.11 eV in the final-state part alone), 0.04 eV for N (1%; 8 molecules; 0.02 eV in the final-state part alone) and 0.05 eV for C (1%; 10 molecules; 0.03 eV in the final-state part alone). No all-electron calculation has tested the frozen core of Ir. In tests on Al, Cu or Ru, a line moved by 0.02 eV on average and 0.07 at most with the holes twice as far apart, at the same coverage (6 holes, in PBEsol); by 0.01 eV on average and 0.02 at most with a finer k-mesh (6 holes, in PBEsol); by 0.04 eV on average and 0.14 at most with a cutoff of 600 eV and exact projectors (6 holes, in r²SCAN). At the top of a tall species the holes' distance moved one by 0.11 eV. No thicker slab of a metal was tested. No shift of a surface species from a free molecule was checked against measurements, and such a one also has the error of the face's vacuum level. The lines are for this coverage, and include the field of the species in the other cells. In three PBEsol tests outside metals, a quarter of the coverage moved a line by 0.14 to 0.37 eV, or 14 to 27% of the species' change to the vacuum level. A line also depends on its structure: bonds 0.02 Å shorter moved one molecule's Hf 4f by 0.22 eV.", "substrate": {"about": "Its own lines are of a hole in a supercell of 64 atoms of the bulk crystal, at the slab's calculated lattice. The scales' crystals have lattices of their own, so even a pure metal's line can differ a little from the one that sets its scale.", "binding_energy_eV": {"Ir 4f7/2": {"r²SCAN": 60.81, "RPBE": 60.81, "PBEsol": 60.81}}, "clean_face's_work_function_eV": {"r²SCAN": 5.71, "RPBE": 5.47, "PBEsol": 5.73}, "work_function_with_the_species_in_r²SCAN_eV": 4.06}, "lines": [{"line": "Si 2p3/2", "atom": "Si1", "which_is": "Si in SiH(NMe2)3, bonded to 3 N and H", "atoms_like_it_with_itself": 1, "bond_lengths_ang": {"N": [1.69, 1.69, 1.69], "H": [1.69]}, "height_over_the_clean_face's_outermost_heavy_atom_ang": 2.2, "binding_energy_eV": {"r²SCAN": 100.97, "RPBE": 100.94, "PBEsol": 100.88}, "shifts": [{"from": "free SiH(NMe2)3's Si bonded to H and 3 N", "eV": {"r²SCAN": 0.52, "RPBE": 0.35, "PBEsol": 0.53}, "initial-state_part_in_r²SCAN_eV": 2.6, "final-state_part_in_r²SCAN_eV": -2.08}], "in_r²SCAN": {"bader_charge_without_and_with_the_hole_e": [2.93, 2.57], "species'_gain_of_bader_electrons_with_the_hole": 0.56, "correction_for_the_hole's_images_already_included_eV": -0.06}}, {"line": "N 1s", "atom": "N2", "which_is": "N in SiH(NMe2)3, bonded to 2 C and Si", "atoms_like_it_with_itself": 3, "bond_lengths_ang": {"C": [1.45, 1.45], "Si": [1.69]}, "height_over_the_clean_face's_outermost_heavy_atom_ang": 2.7, "binding_energy_eV": {"r²SCAN": 398.52, "RPBE": 398.58, "PBEsol": 398.66}, "shifts": [{"from": "free SiH(NMe2)3's N bonded to 2 C and Si", "eV": {"r²SCAN": 0.49, "RPBE": 0.35, "PBEsol": 0.48}, "initial-state_part_in_r²SCAN_eV": 2.26, "final-state_part_in_r²SCAN_eV": -1.77}], "in_r²SCAN": {"bader_charge_without_and_with_the_hole_e": [-1.57, -1.34], "species'_gain_of_bader_electrons_with_the_hole": 0.43, "correction_for_the_hole's_images_already_included_eV": -0.14}}, {"line": "C 1s", "atom": "C3", "which_is": "C in SiH(NMe2)3, bonded to 3 H and N", "atoms_like_it_with_itself": 6, "bond_lengths_ang": {"H": [1.09, 1.1, 1.1], "N": [1.45]}, "height_over_the_clean_face's_outermost_heavy_atom_ang": 2.2, "binding_energy_eV": {"r²SCAN": 285.19, "RPBE": 285.23, "PBEsol": 285.14}, "shifts": [{"from": "free SiH(NMe2)3's C bonded to 3 H and N", "eV": {"r²SCAN": -0.23, "RPBE": -0.35, "PBEsol": -0.24}, "initial-state_part_in_r²SCAN_eV": 1.58, "final-state_part_in_r²SCAN_eV": -1.81}], "in_r²SCAN": {"bader_charge_without_and_with_the_hole_e": [0.36, -0.77], "species'_gain_of_bader_electrons_with_the_hole": 0.36, "range_of_the_like_atoms'_initial-state_shifts_from_this_one_eV": [0.0, 0.11], "correction_for_the_hole's_images_already_included_eV": -0.11}}, {"line": "Ir 4f7/2", "atom": "Ir4", "which_is": "surface Ir bonded to H and 9 Ir", "atoms_like_it_with_itself": 1, "bond_lengths_ang": {"H": [1.7], "Ir": "2.72 to 2.75"}, "height_over_the_clean_face's_outermost_heavy_atom_ang": -1.2, "binding_energy_eV": {"r²SCAN": 60.4, "RPBE": 60.39, "PBEsol": 60.4}, "shifts": [{"from": "the substrate's own line", "eV": {"r²SCAN": -0.41, "RPBE": -0.41, "PBEsol": -0.41}, "initial-state_part_in_r²SCAN_eV": -0.54, "final-state_part_in_r²SCAN_eV": 0.13}], "in_r²SCAN": {"bader_charge_without_and_with_the_hole_e": [-0.01, -0.17], "correction_for_the_hole's_images_already_included_eV": 0.0}}], "agreement_of_the_functionals": {"shifts_whose_sign_they_agree_on": 4, "shifts_whose_sign_they_disagree_on": 0, "their_mean_span": "0.11 eV, or 27% of the shifts' mean size"}, "clean_face's_top_atoms'_binding_energies_in_r²SCAN_eV": ["Ir bonded to O and 9 Ir, 1.2 Å deep: 60.71", "Ir bonded to 9 Ir, 1.3 Å deep: 60.08", "Ir bonded to 12 Ir, 3.4 Å deep: 60.88"], "structure": {"about": "In Å, with z along the outward normal. The atoms with lines are numbered, and the rest of the species and the slab's nearest atoms follow.", "cell_ang": [[10.844, 0.0, 0.0], [-5.422, 9.391, 0.0], [0.0, 0.0, 22.0]], "atoms": ["Si1 0.00 0.00 0.00", "N2 0.58 1.53 0.43", "C3 -2.37 -1.41 -0.04", "Ir4 0.01 0.00 -3.40", "H 0.00 0.00 -1.69", "N -1.61 -0.26 0.43", "C -2.45 0.75 1.06", "H -2.83 -1.93 0.82", "H -1.73 -2.12 -0.57", "H -3.17 -1.11 -0.72", "H -1.85 1.53 1.50", "H -3.04 0.28 1.85", "H -3.15 1.19 0.33", "C -0.03 2.76 -0.03", "C 1.87 1.75 1.07", "H -0.96 2.56 -0.57", "H 0.63 3.30 -0.72", "H -0.26 3.41 0.82", "H 2.61 2.12 0.35", "H 2.24 0.83 1.51", "H 1.75 2.49 1.87", "C 0.58 -2.50 1.06", "N 1.03 -1.27 0.43", "C 2.40 -1.34 -0.03", "H -0.40 -2.37 1.50", "H 1.28 -2.77 1.86", "H 0.54 -3.32 0.34", "H 2.55 -2.19 -0.72", "H 2.70 -0.44 -0.56", "H 3.08 -1.48 0.82", "O 0.01 -3.13 -2.20", "O -2.70 1.56 -2.21", "O 2.72 1.57 -2.20", "Ir -1.40 -2.33 -3.44", "Ir -2.71 -0.06 -3.44", "Ir 1.42 -2.33 -3.44", "Ir -1.30 2.39 -3.44", "Ir 2.73 -0.06 -3.44", "Ir 1.32 2.38 -3.44", "Ir 0.01 -1.56 -5.66", "Ir -1.34 0.77 -5.67", "Ir 1.36 0.77 -5.66", "Ir 4.03 -2.32 -3.43", "Ir 0.01 4.64 -3.43", "Ir -4.01 -2.33 -3.43", "O 0.01 6.26 -2.20"]}, "run_times": ["the ground state of a slab in VASP, in PBEsol and then RPBE and then r²SCAN (97 atoms): 3,357 s on 16 vCPUs (AMD EPYC).", "a core hole of a slab in VASP, in PBEsol and then RPBE and then r²SCAN, 4 runs (97 atoms): 2,042 to 2,189 s each on 16 vCPUs (AMD EPYC)."]}